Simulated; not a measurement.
{"material": "amorphous SiO₂/largely crystalline HfO₂ with an oxide layer of Ho", "family": "dipole layers between amorphous silica and largely crystalline hafnia", "design": {"dopant": "Ho", "codopant": null, "share": 50}, "added_cations_1e14_per_cm2": {"Ho": 7.26}, "method": "Learned potentials made this structure. NEP89 quenched the two films, and PET-MAD relaxed them, and then, with every mass set to 25 u, melted the middle of the stack at 5000 K, held it at 3200 K for 4.5 ps, cooled it to 1400 K in 9 ps and then to 100 K, and relaxed it. r²SCAN in our DFT code at 500 eV (PAW, Γ point, dipole correction) then relaxed it for up to 12 steps, towards 0.12 eV/Å. Atoms tagged 0 stayed where the potentials put them, and those tagged 2 moved as one body. The undoped stacks' and crystalline oxides' values were calculated beforehand in our DFT code, with the same PAW files. A threshold shift is the vacuum step of a blank, which is the same stack with a layer of HfO₂, less this stack's. The learned potential is poor for open 4f shells, so it melted Y in place of Ho, and only the DFT relaxation tells the two apart. There Ho is trivalent, with its 4f electrons held in the core, so their levels are left out of the gap.", "check_against_measurements": "This method missed its check: for six elements, differences between mean shifts were 0.32 V off, where 0.25 was allowed and predicting no change gives 0.44. That supports a large change's direction, and not its size. The other quantities are unchecked. No measured shift was compared for Ho.", "limits": "There is no silicon channel, gate metal or fixed charge, and the layer was put at the interface by hand. The potentials have no explicit long-range electrostatics. PET-MAD's energies favour large dipoles more than r²SCAN's do, so it probably exaggerates differences between layers. The slab's free faces can set its gap. The melt's height is fixed by an assumed volume for each oxide, which the added thickness mostly repeats.", "note": "This is one small glass. Its step scatters from glass to glass by 0.6 to 1.2 V, depending on the layer, so only the mean of many is a prediction. A state's shares are as our DFT code divides it among the atoms, and another division would give other shares.", "caution": "Some of these results are doubtful; see the notes after them.", "zero_of_the_shifts": "The blank only adds HfO₂ to HfO₂, which should shift nothing, yet its vacuum step lies 0.26 ± 0.05 V from that of the stack with no layer, for an unknown cause. So the zero of these shifts is unsure by about that much, and those from the blank were mostly more negative than the measured ones.", "threshold_shift_of_all_cells_V": {"mean": -0.288, "standard_error": 0.065, "cells": 128, "mean_from_the_stack_with_no_layer": -0.023}, "r2SCAN": {"vacuum_step_hafnia_less_silica_eV": -1.607, "slab_gap_eV": 4.203, "highest_filled_state_shares": {"Si": 0.04, "O": 0.95, "Hf": 0.0, "Ho": 0.01}, "lowest_empty_state_shares": {"Si": 0.0, "O": 0.42, "Hf": 0.56, "Ho": 0.02}, "threshold_shift_V": -0.414, "largest_force_left_eV_per_angstrom": 0.1, "dopants": {"Ho": {"effective_coordination_number": 5.25, "oxygen_bond_angstrom": 2.236, "share_of_its_oxygens_on_Si": 0.59, "share_of_its_oxygens_on_Hf": 0.62}}, "Si_O_Si_bridges": 39, "oxygens_on_one_Si": 18, "O_O_bonds": 0}, "structure_from_the_learned_potentials": {"cell_angstrom": [10.5, 10.5, 29.0], "elements": "Si O Si O Si O Si Si O O O Si O Si O O O Si O O O O Si O Si O O O O Si O O O O O O Si Si Si Si Si O O O O O Si O O O O O O O O O Si O O O Si Si O O O Si O Si O O Si Si O O Hf Hf O O Hf O Hf O O O O Hf Hf O Hf O Hf O O Hf O O O O O Hf O Hf O O O O Hf O O O O Hf O O Hf O O Hf Hf O O Hf O Hf Hf O Hf O O O Hf O O O Hf O O O O O O Hf Hf O O O Ho Ho Ho O O Ho O O O O O Ho O O O Ho Ho Ho", "tags": "01010000111111011111110110011001001011101000011110000010000101001101001012122112212112211222111221112121111122121111221112221212122122122212122211111111111111111111", "positions_angstrom": [[3.743, 9.258, 7.137], [5.749, 3.745, 10.41], [0.996, 9.025, 6.296], [3.632, 2.356, 10.969], [5.669, 6.847, 7.303], [3.729, 0.395, 7.351], [1.188, 6.043, 5.976], [9.689, 3.949, 5.745], [7.887, 8.87, 13.146], [4.138, 5.562, 13.883], [5.673, 10.072, 18.525], [8.697, 1.566, 9.206], [1.536, 9.436, 10.411], [1.889, 5.385, 10.238], [6.398, 7.084, 8.728], [10.499, 8.337, 12.291], [6.017, 5.978, 15.898], [6.725, 2.599, 13.544], [0.496, 4.675, 9.731], [8.871, 0.605, 10.448], [7.376, 1.114, 13.544], [10.339, 2.644, 19.219], [3.985, 4.706, 6.098], [1.864, 0.152, 15.093], [3.672, 3.485, 17.195], [5.349, 4.508, 5.172], [6.988, 3.467, 7.006], [2.457, 8.688, 12.932], [5.134, 2.524, 13.012], [10.188, 5.199, 8.41], [9.614, 4.097, 7.372], [0.829, 0.282, 12.536], [8.946, 6.193, 8.695], [3.477, 3.138, 6.336], [1.731, 6.962, 9.81], [4.702, 2.614, 8.418], [7.329, 3.924, 10.805], [9.384, 8.382, 13.518], [4.317, 3.352, 9.804], [4.295, 1.884, 7.033], [1.283, 9.328, 11.989], [2.595, 9.152, 5.988], [4.532, 5.652, 7.348], [8.241, 4.316, 5.039], [0.747, 9.041, 7.906], [3.213, 4.553, 9.683], [4.472, 5.959, 15.395], [7.997, 8.126, 10.39], [1.99, 5.305, 11.858], [8.18, 1.117, 6.001], [0.695, 7.567, 5.629], [9.844, 1.242, 8.011], [0.072, 10.287, 5.807], [0.232, 5.026, 5.159], [3.708, 4.854, 16.355], [2.716, 5.594, 5.572], [6.854, 4.629, 5.854], [5.634, 1.477, 6.221], [7.288, 1.22, 8.412], [8.371, 3.094, 9.836], [9.772, 1.103, 6.359], [1.672, 0.96, 13.72], [5.046, 8.304, 6.8], [3.22, 8.6, 8.53], [7.549, 5.514, 10.686], [7.735, 6.763, 9.642], [6.85, 6.189, 6.364], [1.73, 8.459, 9.132], [0.929, 5.877, 7.587], [10.278, 2.436, 5.561], [4.419, 1.38, 12.054], [7.044, 1.832, 6.916], [3.254, 0.929, 13.144], [3.091, 3.07, 21.948], [7.727, 10.133, 14.996], [1.842, 6.562, 23.534], [5.946, 4.817, 23.958], [1.539, 4.833, 14.553], [0.66, 4.414, 18.781], [0.696, 4.813, 23.961], [1.843, 3.064, 23.534], [4.404, 4.787, 20.322], [8.34, 3.064, 21.948], [3.226, 9.678, 17.298], [10.424, 2.041, 16.575], [9.754, 8.312, 22.43], [7.092, 3.065, 23.535], [2.275, 3.286, 17.98], [0.454, 9.402, 19.506], [0.698, 8.313, 23.954], [4.505, 8.316, 22.43], [5.62, 10.066, 22.145], [7.041, 4.873, 19.972], [5.912, 3.307, 19.913], [1.839, 0.43, 19.268], [0.698, 1.315, 23.957], [8.34, 6.568, 21.948], [9.112, 0.021, 19.234], [1.241, 2.475, 13.948], [7.528, 4.65, 16.222], [3.139, 4.818, 23.906], [3.522, 6.566, 19.882], [0.368, 6.561, 22.145], [7.932, 0.747, 16.627], [2.25, 8.395, 19.544], [7.125, 1.649, 19.42], [7.247, 10.111, 19.944], [1.954, 6.026, 18.734], [0.37, 3.065, 22.144], [3.089, 10.064, 21.946], [0.441, 8.789, 17.671], [9.755, 4.813, 22.431], [9.887, 5.181, 20.159], [4.569, 1.279, 20.322], [3.715, 10.059, 19.583], [9.746, 8.081, 20.359], [8.39, 1.318, 23.906], [1.841, 10.063, 23.531], [2.427, 7.78, 17.37], [8.116, 6.256, 17.666], [5.029, 3.303, 18.09], [9.755, 1.315, 22.43], [5.947, 1.315, 23.96], [7.091, 6.566, 23.533], [8.961, 1.828, 18.12], [3.14, 8.315, 23.905], [8.307, 6.383, 19.776], [3.139, 1.317, 23.899], [4.554, 8.362, 20.402], [8.386, 4.816, 23.903], [4.505, 4.816, 22.431], [9.716, 9.443, 14.718], [8.39, 8.315, 23.906], [8.339, 10.066, 21.949], [0.149, 3.714, 15.401], [5.619, 3.065, 22.146], [3.09, 6.565, 21.948], [5.948, 8.318, 23.957], [7.255, 8.176, 19.435], [0.366, 10.064, 22.144], [6.529, 3.184, 15.062], [4.507, 1.315, 22.429], [7.093, 10.065, 23.535], [5.619, 6.567, 22.143], [5.303, 0.202, 11.53], [7.713, 8.439, 16.074], [3.74, 9.533, 14.794], [7.367, 9.924, 11.296], [9.696, 7.502, 16.342], [7.688, 3.287, 17.583], [8.917, 4.36, 14.89], [1.401, 6.757, 13.645], [4.277, 7.058, 18.122], [1.379, 7.388, 15.744], [7.46, 3.478, 12.376], [10.445, 4.915, 17.037], [3.977, 7.518, 15.64], [6.197, 7.905, 17.462], [9.668, 6.922, 14.154], [5.668, 10.258, 15.429], [3.732, 2.101, 16.308], [2.99, 3.882, 13.229], [1.844, 1.079, 17.156], [5.872, 1.374, 17.012]]}, "structure_after_r2SCAN": {"cell_angstrom": [10.5, 10.5, 29.0], "elements": "Si O Si O Si O Si Si O O O Si O Si O O O Si O O O O Si O Si O O O O Si O O O O O O Si Si Si Si Si O O O O O Si O O O O O O O O O Si O O O Si Si O O O Si O Si O O Si Si O O Hf Hf O O Hf O Hf O O O O Hf Hf O Hf O Hf O O Hf O O O O O Hf O Hf O O O O Hf O O O O Hf O O Hf O O Hf Hf O O Hf O Hf Hf O Hf O O O Hf O O O Hf O O O O O O Hf Hf O O O Ho Ho Ho O O Ho O O O O O Ho O O O Ho Ho Ho", "tags": "01010000111111011111110110011001001011101000011110000010000101001101001012122112212112211222111221112121111122121111221112221212122122122212122211111111111111111111", "positions_angstrom": [[3.743, 9.258, 7.137], [5.74, 3.847, 10.357], [0.996, 9.025, 6.296], [3.669, 2.41, 10.97], [5.669, 6.847, 7.303], [3.729, 0.395, 7.351], [1.188, 6.043, 5.976], [9.689, 3.949, 5.745], [7.856, 8.788, 13.026], [4.578, 5.321, 13.718], [5.925, 9.815, 18.298], [8.702, 1.616, 9.186], [1.53, 9.425, 10.388], [1.894, 5.388, 10.202], [6.398, 7.084, 8.728], [10.454, 8.238, 12.176], [6.246, 5.849, 15.849], [6.798, 2.54, 13.425], [0.493, 4.672, 9.728], [8.937, 0.703, 10.448], [7.473, 1.062, 13.319], [10.584, 2.387, 19.003], [3.985, 4.706, 6.098], [2.074, -0.014, 14.949], [3.901, 3.275, 16.987], [5.349, 4.508, 5.172], [6.988, 3.467, 7.006], [2.411, 8.488, 12.86], [5.189, 2.383, 12.974], [10.188, 5.199, 8.41], [9.614, 4.097, 7.372], [0.874, 0.178, 12.536], [8.946, 6.193, 8.695], [3.477, 3.138, 6.336], [1.726, 6.959, 9.785], [4.702, 2.614, 8.418], [7.327, 3.987, 10.742], [9.339, 8.269, 13.387], [4.323, 3.391, 9.772], [4.295, 1.884, 7.033], [1.267, 9.218, 11.952], [2.595, 9.152, 5.988], [4.532, 5.652, 7.348], [8.241, 4.316, 5.039], [0.747, 9.041, 7.906], [3.197, 4.559, 9.615], [4.729, 5.769, 15.237], [8.044, 8.19, 10.304], [2.045, 5.305, 11.811], [8.18, 1.117, 6.001], [0.695, 7.567, 5.629], [9.844, 1.242, 8.011], [0.072, 10.287, 5.807], [0.232, 5.026, 5.159], [3.932, 4.637, 16.142], [2.716, 5.594, 5.572], [6.854, 4.629, 5.854], [5.634, 1.477, 6.221], [7.288, 1.22, 8.412], [8.35, 3.161, 9.754], [9.772, 1.103, 6.359], [1.902, 0.815, 13.585], [5.046, 8.304, 6.8], [3.22, 8.6, 8.53], [7.566, 5.58, 10.701], [7.749, 6.802, 9.624], [6.85, 6.189, 6.364], [1.729, 8.453, 9.118], [0.929, 5.877, 7.587], [10.278, 2.436, 5.561], [4.512, 1.316, 11.91], [7.044, 1.832, 6.916], [3.411, 0.597, 12.898], [3.391, 2.892, 21.703], [7.744, 10.101, 14.796], [2.142, 6.384, 23.289], [6.246, 4.638, 23.713], [1.736, 4.756, 14.424], [0.906, 4.167, 18.597], [0.996, 4.634, 23.716], [2.143, 2.886, 23.289], [4.685, 4.627, 20.07], [8.64, 2.885, 21.704], [3.466, 9.49, 17.077], [10.634, 1.797, 16.347], [10.054, 8.134, 22.185], [7.392, 2.886, 23.29], [2.505, 3.088, 17.78], [0.696, 9.339, 19.319], [0.998, 8.134, 23.71], [4.805, 8.138, 22.185], [5.92, 9.888, 21.9], [7.314, 4.815, 19.74], [6.246, 3.229, 19.63], [2.134, 0.285, 19.11], [0.998, 1.136, 23.712], [8.64, 6.389, 21.703], [9.295, -0.142, 19.003], [1.636, 2.362, 13.834], [7.838, 4.528, 16.01], [3.439, 4.639, 23.662], [3.723, 6.373, 19.635], [0.668, 6.382, 21.9], [8.023, 0.755, 16.377], [2.446, 8.217, 19.313], [7.327, 1.486, 19.135], [7.438, 9.977, 19.761], [2.142, 5.85, 18.499], [0.67, 2.886, 21.899], [3.389, 9.885, 21.702], [0.703, 8.907, 17.436], [10.055, 4.634, 22.186], [10.165, 4.969, 19.972], [4.887, 1.005, 20.085], [3.96, 9.839, 19.351], [10.072, 7.899, 20.1], [8.69, 1.14, 23.661], [2.141, 9.884, 23.287], [2.589, 7.61, 17.169], [8.445, 6.258, 17.459], [5.264, 3.111, 17.873], [10.055, 1.137, 22.186], [6.247, 1.136, 23.715], [7.391, 6.387, 23.288], [9.147, 1.693, 17.872], [3.44, 8.136, 23.66], [8.66, 6.265, 19.559], [3.439, 1.138, 23.655], [4.795, 8.144, 20.156], [8.686, 4.637, 23.658], [4.805, 4.637, 22.186], [9.741, 9.344, 14.563], [8.69, 8.137, 23.662], [8.639, 9.888, 21.704], [0.411, 3.514, 15.231], [5.919, 2.887, 21.901], [3.39, 6.387, 21.703], [6.248, 8.139, 23.712], [7.527, 8.024, 19.363], [0.666, 9.885, 21.9], [6.722, 3.126, 14.941], [4.807, 1.136, 22.184], [7.393, 9.886, 23.29], [5.919, 6.388, 21.898], [5.437, 0.289, 11.188], [7.74, 8.49, 16.012], [3.87, 9.31, 14.644], [7.448, 9.986, 11.213], [9.786, 7.704, 16.207], [7.979, 3.293, 17.482], [9.19, 4.092, 14.656], [1.303, 6.636, 13.562], [4.453, 6.901, 17.882], [1.403, 7.241, 15.635], [7.462, 3.483, 12.281], [10.6, 4.585, 16.905], [4.047, 7.264, 15.407], [6.469, 7.632, 17.438], [9.606, 6.84, 14.101], [5.734, 10.221, 15.153], [3.928, 1.862, 16.164], [3.188, 3.903, 13.067], [2.031, 0.871, 16.985], [5.959, 1.102, 16.922]]}, "notes_on_the_results": {"known_limit": "Where our DFT code holds a lanthanide's 4f shell in the core, it uses pslibrary's PAW files with an added f projector. That projector was set by agreement with VASP, so a repeat in VASP isn't wholly independent. "}, "run_times": ["melt and quench of 2 cells with the learned potential PET-MAD, 64 runs (164 atoms): 2,412 to 5,199 s each on 4 vCPUs (AMD EPYC, Intel Xeon).", "r²SCAN relaxation in our DFT code, 128 runs (164 atoms): 117 to 1,041 s each on 16 vCPUs (AMD EPYC, Intel Xeon).", "HSE06 single point in our DFT code, 4 runs (164 atoms): 493 to 879 s each on 16 vCPUs (AMD EPYC, Intel Xeon)."]}